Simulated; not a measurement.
{"formula": "YRhB4", "space_group": "Pbam", "property": "plasma frequency and Fermi velocity", "method": {"name": "r²SCAN", "program": "The DFT code and BoltzTraP2 26.3.1", "known_error": "In our tests on 28 metals, its plasma frequencies missed the measured ones by 13% in the median and were mostly too high, most of all in the magnets Fe and FeSn, at 1.7 and 2.6 times the measured."}, "notes": ["BoltzTraP2 interpolated the bands from 390 irreducible k-points. The sums over the Fermi surface are at 300 K, without spin–orbit coupling. The plasma frequency is Drude's, unscreened. All electrons are taken to have one mean free path λ, which isn't calculated. Correlations that make electrons heavier are left out.", "The remaining notes are on the crystal's structure and ground state.", "A real form can lie above another if it is made at high pressure or temperature. DFT can also misrank two forms, as r²SCAN puts rutile above anatase, and hcp Co above bcc."], "values": {"plasma_frequency_eV": 2.76, "rms_fermi_velocity_1e5_m_per_s": 3.76, "resistivity_times_mean_free_path_1e-16_ohm_m2": 25.8, "lowest_plasma_frequency_eV": 2.25, "highest_plasma_frequency_eV": 3.0, "resistivity_times_mean_free_path_along_best_axis_1e-16_ohm_m2": 21.7, "resistivity_times_mean_free_path_along_worst_axis_1e-16_ohm_m2": 36.1}, "structure": {"cell": {"a": 5.954, "b": 11.547, "c": 3.557}, "sites": [["Y", "4g", 0.131, 0.1489, 0], ["Rh", "4g", 0.142, 0.4057, 0], ["B", "4h", 0.0224, 0.6922, 0.5], ["B", "4h", 0.112, 0.5467, 0.5], ["B", "4h", 0.1368, 0.9692, 0.5], ["B", "4h", 0.2109, 0.8132, 0.5]], "relaxed_in": "r²SCAN", "starting_structure": "a calculated one from the Materials Project"}, "ground_state": {"method": "r²SCAN", "program": "dft", "energy_above_hull_meV_per_atom": 7, "magnetic_order": "none"}, "notes_on_the_results": {"notes": ["The plasma frequency is 3.00 eV along b, 2.97 along a and 2.25 along c, with a root mean square of 2.76.", "The resistivity times λ is 21.7 × 10⁻¹⁶ Ω m² along b, 23.6 along a and 36.1 along c, with a harmonic mean of 25.8.", "The remaining notes are on the crystal's structure and ground state.", "The crystal lies 7 meV per atom above another structure of this formula, one built by analogy with a form of YNiB₄, in space group I4/mmm."]}, "run_times": {"this_property": ["r²SCAN single point with band energies, 5 runs (24 atoms, 210 k-points): from 16 s (bands at 66 k-points) to 25 s (bands at 390 k-points) on 16 vCPUs, summing to 1.7 min.", "BoltzTraP2, band interpolation and Boltzmann transport, 3 runs (24 atoms, 7 bands): from 3 s (66 irreducible k-points) to 3 s (390 irreducible k-points) on 4 vCPUs (AMD EPYC), summing to 9 s.", "Together these used 28 vCPU-minutes."]}}